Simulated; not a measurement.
{"material": "amorphous Co₅₅B₁₉P₁₈Zr₈", "nominal_atomic_percent": {"B": 19.0, "Co": 55.0, "P": 18.0, "Zr": 8.0}, "how_its_cells_were_made": "The learned potential PET-OMat-S 1.0 cooled 4 melts of about 100 atoms (starting temperature 2900 to 3300 K) at 79 to 91 K/ps, with its pressure corrected to DFT's, to 45% of their starting temperature, and then to 300 K in a few ps. VASP, in r²SCAN at one k-point, with collinear spin from a ferromagnetic start, then relaxed each glass's atoms and volume at 0 K. So fast a quench leaves more disorder than a real glass has, and the composition may really crystallise or unmix.", "cell": "Number 3 of 4. One cell's values scatter about the glass's.", "atoms_in_the_cell": {"B": 19, "Co": 55, "P": 18, "Zr": 8}, "structure": {"method": "A learned potential's quench, relaxed in r²SCAN by VASP.", "cubic_cell_side_angstrom": 10.212, "positions_angstrom": {"B": [[5.93, 9.26, 0.14], [3.9, 8.35, 5.91], [10.08, 4.57, 1.99], [7.59, 3.29, 2.59], [4.09, 6.54, 8.63], [6.86, 7.92, 2.62], [5.51, 5.27, 0.53], [0.36, 7.65, 2.96], [3.75, 9.35, 7.28], [4.98, 7.95, 9.6], [4.12, 1.65, 5.29], [5.88, 9.32, 2.01], [0.81, 2.94, 1.31], [4.49, 8.95, 4.38], [3.11, 3.54, 8.2], [8.9, 0.56, 1.14], [5.57, 4.19, 9.27], [7.0, 0.77, 4.67], [2.22, 3.61, 6.66]], "Co": [[2.32, 2.77, 10.03], [0.16, 7.83, 5.07], [8.64, 6.91, 2.79], [2.66, 7.49, 4.38], [1.94, 4.64, 1.53], [7.71, 1.45, 6.42], [9.38, 9.4, 9.27], [8.22, 5.07, 1.27], [3.01, 0.03, 4.87], [0.06, 1.59, 9.66], [5.24, 10.1, 6.06], [0.38, 1.05, 2.0], [5.12, 7.89, 7.57], [7.34, 1.18, 2.55], [4.68, 2.47, 9.03], [5.12, 0.9, 3.77], [8.94, 2.7, 1.32], [6.48, 3.39, 0.74], [9.02, 6.18, 5.73], [6.4, 9.18, 4.03], [6.69, 3.46, 7.71], [0.66, 3.24, 3.35], [7.0, 5.5, 9.36], [0.36, 4.12, 5.92], [4.71, 7.71, 2.75], [8.74, 4.49, 3.75], [2.14, 7.58, 1.91], [4.25, 3.13, 6.62], [7.06, 8.22, 9.06], [8.95, 2.0, 4.27], [4.36, 3.35, 4.15], [0.7, 5.76, 3.58], [10.05, 8.81, 1.43], [5.21, 5.32, 7.62], [4.91, 10.06, 8.75], [5.49, 0.88, 1.01], [6.36, 7.08, 0.92], [7.65, 9.28, 1.07], [1.21, 9.38, 3.5], [2.31, 2.45, 5.13], [6.76, 2.87, 4.42], [6.83, 5.2, 5.65], [9.14, 3.03, 7.87], [3.34, 6.55, 6.59], [3.7, 4.75, 9.59], [1.79, 5.21, 7.99], [4.0, 9.19, 0.84], [0.05, 10.21, 5.85], [5.29, 7.18, 5.11], [2.53, 4.83, 4.75], [0.12, 6.38, 1.13], [1.99, 8.79, 6.45], [0.19, 4.18, 9.98], [3.93, 6.68, 0.57], [4.25, 4.19, 1.68]], "P": [[3.56, 0.96, 10.15], [3.31, 5.81, 2.86], [4.66, 5.05, 5.51], [1.74, 5.97, 10.03], [9.46, 0.84, 7.69], [7.45, 7.24, 4.57], [1.04, 10.09, 0.21], [0.99, 3.16, 8.19], [1.25, 6.16, 6.01], [8.35, 3.69, 5.95], [3.22, 9.34, 2.84], [5.5, 2.61, 2.48], [5.67, 1.56, 7.33], [0.11, 8.62, 7.43], [0.84, 1.2, 4.24], [8.54, 7.38, 0.38], [7.02, 6.52, 7.45], [8.24, 3.76, 9.62]], "Zr": [[6.15, 5.36, 3.01], [2.46, 1.12, 7.53], [7.42, 1.13, 9.39], [2.33, 8.29, 9.07], [7.72, 9.0, 6.65], [2.88, 1.78, 2.41], [9.53, 6.3, 8.4], [8.89, 9.58, 3.6]]}}, "density": {"method": "The volume that VASP's r²SCAN gave after the learned potential's quench.", "known_error": "Against 31 measured amorphous metals it was 3% high on average, and its root-mean-square error in a change was 9%.", "g_per_cm3": 7.38}}